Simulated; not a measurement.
{"formula": "CdAlCl4", "space_group": "P-1", "property": "refractive index and optical absorption", "method": {"name": "r²SCAN+rVV10 by independent particles, moved to HSE06's gap, without excitons, local fields, phonons or spin–orbit coupling", "program": "dft", "known_error": "In our tests on 54 crystals with direct gaps over 1.2 eV, it missed the refractive index measured below the gap by 3% on average, while Abbe numbers were about a quarter too high, and absorption near the edge was often only half the measured."}, "notes": ["Local fields would lower the index and the absorption most for light polarised perpendicular to its layers. In our tests on four layered semiconductors, that index less the one within the layers was 0.2 to 0.6 too high, so a large birefringence may be half the real one, and a small one many times too small or of the wrong sign.", "The onsets share the error of HSE06's gap. In our tests on 31 oxides and halides of Zn, Cd, Ga, In, Ge, Sn or Sb, HSE06's gap was nearly always narrower than the measured one, by 0.55 eV on average.", "Coordinates of k are in the reciprocal axes of the conventional cell.", "The remaining notes are on the crystal's structure and ground state.", "The gap of a halide in r²SCAN+rVV10 is typically 25 to 35% too narrow, by our tests."], "values": {"refractive_index_at_long_wavelengths": 1.81, "electronic_permittivity": 3.28, "refractive_index_at_589_nm": 1.86, "refractive_index_at_589_nm_by_polarisation": {"at 48° from a": 1.81, "at 18° from b": 1.82, "nearly perpendicular to the ab plane": 1.95}, "birefringence_at_long_wavelengths": 0.097, "birefringence_at_589_nm": 0.134, "abbe_number": 21, "onset_of_direct_absorption_at_1_per_μm_eV": 4.14, "onset_above_band_gap_eV": 0.29, "onset_of_direct_absorption_at_10_per_μm_eV": 4.18, "direct_absorption_at_589_nm_per_μm": 0, "efficiency_of_an_ideal_solar_cell_0.5_μm_thick_by_direct_absorption_percent": 0.0}, "structure": {"cell": {"a": 6.383, "b": 6.413, "c": 9.267, "alpha": 76.61, "beta": 83.77, "gamma": 60.19}, "sites": [["Cd", "2i", 0.0101, 0.0444, 0.356], ["Al", "2i", 0.3345, 0.4158, 0.2578], ["Cl", "2i", 0.028, 0.7682, 0.1715], ["Cl", "2i", 0.3171, 0.1411, 0.1688], ["Cl", "2i", 0.3334, 0.3343, 0.4923], ["Cl", "2i", 0.3417, 0.5701, 0.8249]], "relaxed_in": "r²SCAN+rVV10", "starting_structure": "a calculated one from the Materials Project"}, "ground_state": {"method": "r²SCAN+rVV10", "program": "dft", "energy_above_hull_meV_per_atom": 12, "magnetic_order": "none"}, "notes_on_the_results": {"notes": ["Every transition is moved up by 0.53 eV, which makes the least direct gap 4.14 eV, as in HSE06. The band gap in HSE06 is 3.85 eV, and without phonons nothing is absorbed between the two.", "The transition across r²SCAN+rVV10's least direct gap, at the zone-boundary point k = (0, 0, 0.5), is allowed: its Kane energy 2|p|²/m is 2.53 eV, as a mean over polarisations.", "Some polarisation reaches 1 per μm at 4.14 eV, and each has done so by 5.31 eV. But they don't all reach it at once until 5.69 eV.", "Up to 11 eV, the mean ε₂, smoothed, has peaks of 4.3 at 4.4 eV, 3.1 at 5.5 eV and 3.9 at 10.5 eV."]}, "run_times": {"this_property": ["HSE06 single point with band energies (12 atoms, 18 k-points, bands at 8 k-points): 15 s on 16 vCPUs (AMD EPYC).", "r²SCAN+rVV10 single point with independent-particle optics, 2 runs (12 atoms, 75 k-points): 13 s (1 k-point for the optics, 29 empty bands) and 2.0 min (58 empty bands) on 16 vCPUs (AMD EPYC).", "Together these used 39 vCPU-minutes."]}}